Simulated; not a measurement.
{"formula": "VNiGe", "space_group": "P2_1/m", "property": "magnetic ground state among collinear orders", "method": {"name": "r²SCAN", "program": "dft", "known_error": "On metals of V to Ni other than oxides and halides in our tests, it told rightly whether a magnet has a net moment or is an antiferromagnet in 82 of 96, made strong magnets' net moments 14% too large on average, and gave moments to 13 of 22 that have no magnetic order. Its competing phases and elements may have used any of our builds. Put on one zero, their energies agreed within 0.13 meV per atom in nine of ten, but about one magnetic run in fifty ended in another state."}, "notes": ["The moments are spins alone, and a site's is that within a sphere whose radius is about 0.4 of its atom's shortest bond.", "A label such as V1 counts that element's sites, in the structure's order.", "Plain r²SCAN's moments in the antiferromagnetic metals that we tested were about right where the measured ones are large, but 1 to 2 μB too high where those are about 2 μB or less. Plain r²SCAN also gives moments, small or large, to many metals that have no magnetic order.", "r²SCAN's large moments on V made several metals' volumes over 5% too large in our tests."], "caution": "Some of these results are doubtful; see the notes after them.", "structure": {"cell": {"a": 6.1, "b": 3.72, "c": 10.425, "beta": 90.01}, "sites": [["V", "2e", 0.0195, 0.25, 0.2094], ["V", "2e", 0.5292, 0.25, 0.1246], ["V", "2e", 0.6632, 0.25, 0.4179], ["Ni", "2e", 0.0026, 0.25, 0.5884], ["Ni", "2e", 0.1434, 0.25, 0.9624], ["Ni", "2e", 0.6383, 0.25, 0.702], ["Ge", "2e", 0.247, 0.25, 0.4145], ["Ge", "2e", 0.2674, 0.25, 0.7494], ["Ge", "2e", 0.7603, 0.25, 0.9159]], "relaxed_in": "r²SCAN", "starting_structure": "a calculated one from the Alexandria database"}, "values": {"magnetic_order": "antiferromagnetic", "kind_of_order_is_decided_in_this_method": true, "net_moment_μB_per_formula_unit": 0.0, "site_moments_μB": {"V1": [1.58, -1.58], "V2": [1.72, -1.72], "V3": [1.5, -1.5], "Ni2": [0.11, -0.11], "Ni3": [0.03, -0.03]}, "list_of_orders": [{"order": "the ground state's order (spins opposed in none of the V1–V3 pairs at 3.08 Å, all of the V1–V2 pairs at 3.12 Å, half of the V3–V3 pairs at 3.22 Å and 2/3 of the V2–V3 pairs at 7.42 Å)", "energy_meV_per_magnetic_atom": -55}, {"order": "spins opposed in none of the V1–V3 pairs at 3.08 Å, all of the V1–V2 pairs at 3.12 Å, half of the V3–V3 pairs at 3.22 Å and 1/3 of the V2–V3 pairs at 7.42 Å", "energy_meV_per_magnetic_atom": -52}, {"order": "spins opposed in all of the V1–V3 pairs at 3.08 Å, none of the V1–V2 pairs at 3.12 Å, half of the V3–V3 pairs at 3.22 Å and 2/3 of the V2–V3 pairs at 7.42 Å", "energy_meV_per_magnetic_atom": -52}, {"order": "parallel spins (1.2 μB on V)", "energy_meV_per_magnetic_atom": 0}]}, "ground_state": {"method": "r²SCAN", "program": "dft", "energy_above_hull_meV_per_atom": 16}, "notes_on_the_results": {"notes": ["By their coarse meshes of k-points, the list's energies can be several meV off.", "The crystal lies 16 meV per atom above another structure of this formula, one from the Materials Project in space group Pnma.", "Spins are parallel out to 3.07 Å, and opposed in all of the V1–V2 pairs at 3.12 Å and in all of the V2–V3 pairs at 3.16 Å.", "This is the lowest state found from 45 collinear starts. The list's distances and energies, per V, are from rougher runs with fewer k-points, on the structure relaxed from parallel spins. With the two compared states relaxed and with the full k-points, this state lies 61 meV per V below parallel spins. The list leaves out further states, from −52 up.", "In its magnetic order, a distortion shifts atoms by up to 0.03 Å, which is averaged out in the structure that is given."]}}